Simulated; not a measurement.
{"formula": "Ge3N4", "space_group": "I-43d", "property": "electronic permittivity and Born charges", "method": {"name": "HSE06 perturbation theory, with the ions held, on the structure from r²SCAN", "program": "dft", "known_error": "In our tests of HSE06 on 19 crystals without moments, the electronic permittivity was typically 2% from the measured one, and at worst 35% too low."}, "notes": ["The indices and the reflectance, at normal incidence, hold well below the gap and above the vibrations, and the polarisability is by Clausius and Mossotti's relation.", "Tensors have x along a and y in the plane of a and b, and a Born tensor is that of the atom at its site's listed position, with a row for each direction of the field.", "The structure's stability wasn't tested in HSE06.", "The remaining notes are on the crystal's structure and ground state.", "A real form can lie above another if it is made at high pressure or temperature. DFT can also misrank two forms, as r²SCAN puts rutile above anatase, and hcp Co above bcc.", "The gap in r²SCAN is typically 20 to 30% too narrow, by our tests."], "caution": "The crystal's structure or ground state is in some doubt; see the notes after the results.", "structure": {"cell": {"a": 6.806}, "sites": [["Ge", "12a", 0.375, 0, 0.25], ["N", "16c", 0.2227, 0.2227, 0.2227]], "relaxed_in": "r²SCAN", "starting_structure": "a calculated one from the Alexandria database"}, "values": {"electronic_permittivity": 5.02, "refractive_index": 2.24, "principal_refractive_indices": [2.241, 2.241, 2.241], "birefringence": 0.0, "reflectance_below_the_gap": 0.147, "electronic_polarisability_Å3_per_formula_unit": 10.8, "electronic_permittivity_tensor": [[5.02, 0, 0], [0, 5.02, 0], [0, 0, 5.02]], "born_charges_e": [{"site": "Ge", "mean": 3.46, "tensor": [[3.58, 0, 0], [0, 3.4, 0.07], [0, -0.07, 3.4]]}, {"site": "N", "mean": -2.59, "tensor": [[-2.59, 0.41, 0.46], [0.46, -2.59, 0.41], [0.41, 0.46, -2.59]]}]}, "measured": ["Measured on Ge3N4 (Fd-3m): refractive index 2.4 (Brillouin scattering combined with laser ultrasonics)."], "ground_state": {"method": "r²SCAN", "program": "dft", "energy_above_hull_meV_per_atom": 58, "magnetic_order": "none"}, "notes_on_the_results": {"notes": ["The remaining notes are on the crystal's structure and ground state.", "The crystal lies 58 meV per atom above another structure of this formula, one from the Materials Project in space group P31c."]}, "run_times": {"this_property": ["HSE06 single point (14 atoms, 3×3×3 k-mesh): 13 s on 16 vCPUs (AMD EPYC).", "HSE06 DFPT permittivity and Born charges with their ground state (14 atoms, 3×3×3 k-mesh, further k-points of its own for the field's response): 46 s on 16 vCPUs (AMD EPYC).", "Together these used 16 vCPU-minutes."]}}